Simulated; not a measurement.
{"formula": "Cs3Cu3P2", "space_group": "R-3m", "property": "relaxed structure and formation energy", "method": {"name": "r²SCAN+rVV10", "program": "dft"}, "notes": ["A learned potential took the relaxation's first steps, and DFT finished it. No distortion of lower symmetry was looked for, except any that an order of spins or orbitals brings, so the crystal may be unstable against one.", "The hull is built from a list of measured and predicted phases of these elements, in the same method. Most of those were relaxed by a learned potential and then loosely by DFT, which in a few left the potential's cell as it was.", "In our tests the cohesive energies of 22 transition metals missed by 0.4 eV per atom on average, and a compound carries its elements' errors in proportion.", "A label such as Cs1 counts that element's sites, in the structure's order.", "The formation energy is relative to bcc Cs, fcc Cu and black P (measured enthalpies usually start from red P or else from white P, which lies higher).", "Our list of phases has no other structure of this formula, so none was compared.", "The gap in r²SCAN+rVV10 is typically 20 to 30% too narrow, by our tests."], "values": {"formation_energy_eV_per_atom": -0.392, "energy_above_hull_meV_per_atom": 0, "cohesive_energy_eV_per_atom": 3.12, "band_gap_eV": 1.26, "gap_is_direct": false, "least_direct_gap_eV": 1.5, "density_g_per_cm3": 4.84, "volume_Å3_per_atom": 27.91, "magnetic_order": "none", "dimensions_of_bonding": 3, "is_polar": false, "nearest_neighbours_Å": {"Cu–P": 2.22, "Cs–P": 3.59, "Cs–Cu": 3.6}, "neighbours": {"Cs1": "6 Cu at 3.84 Å, 6 Cs at 3.87 Å and 6 P at 4.11 Å [CsP₆ octahedron, angles 83 to 97°; 2 more P at 4.75 Å]", "Cs2": "4 P (3 at 3.59 and 1 at 3.60 Å), 6 Cu at 3.60 Å and 4 Cs (1 at 3.76 and 3 at 3.87 Å)", "Cu": "2 P at 2.22 Å (180° apart), 4 Cu at 3.07 Å and 6 Cs (4 at 3.60 and 2 at 3.84 Å)", "P": "3 Cu at 2.22 Å and 7 Cs (3 at 3.59, 1 at 3.60 and 3 at 4.11 Å)"}, "lowest_mixture_of_other_formulas": [{"formula": "Cs2CuP", "space_group": "Cmcm", "share_of_atoms": 0.625, "formation_energy_eV_per_atom": -0.424, "structure_is_by_analogy": true}, {"formula": "Cu", "share_of_atoms": 0.219}, {"formula": "Cs2P3", "space_group": "Fmmm", "share_of_atoms": 0.156, "formation_energy_eV_per_atom": -0.621, "structure_is_from": "the Materials Project"}], "energy_above_that_mixture_meV_per_atom": -30}, "structure": {"cell": {"a": 6.149, "c": 20.459}, "sites": [["Cs", "3a", 0, 0, 0], ["Cs", "6c", 0, 0, 0.4082], ["Cu", "9d", 0.5, 0, 0.5], ["P", "6c", 0, 0, 0.2322]], "relaxed_in": "r²SCAN+rVV10", "before_relaxation": {"source": "a calculated one, made by putting other elements into a structure from the Materials Project or the Crystallography Open Database and relaxing it with the learned potential PET-OMat", "space_group": "R-3m", "cell": {"a": 6.365, "c": 20.312}, "sites": [["Cs", "3a", 0, 0, 0], ["Cs", "6c", 0, 0, 0.4073], ["Cu", "9d", 0.5, 0, 0.5], ["P", "6c", 0, 0, 0.2298]]}}, "notes_on_the_results": {"notes": ["The relaxed crystal is itself among the listed phases, one built by analogy with a form of K₃Cu₃P₂.", "No moments survive from a start with parallel spins.", "The band gap is indirect, from the zone-boundary point k = (0, 0.5, 1) to the zone-boundary point k = (0, 0, 1.5). The least direct gap lies at the zone-boundary point k = (0, 0.5, 1). Here k is in the reciprocal axes of the conventional cell."], "on_the_method": {"known_error": "On compounds with a large volume per atom in our tests, it missed measured formation enthalpies by 0.06 eV per atom and volumes by 1.7% on average. Its competing phases and elements may have used any of our builds. Put on one zero, their energies agreed within 0.13 meV per atom in nine of ten, but about one magnetic run in fifty ended in another state."}}, "run_times": {"relaxation_and_ground_state": ["The learned potential PET-MAD, first guess at the structure, which DFT may not use (8 atoms): 9 s on 4 vCPUs (AMD EPYC).", "r²SCAN+rVV10 single point, 2 runs (8 atoms): 9 s (196 k-points) and 10 s (50 k-points, spin-polarised) on 4 vCPUs (Intel Xeon).", "r²SCAN+rVV10 relaxation (8 atoms, 50 k-points, 7 steps): 11 s on 4 vCPUs (Intel Xeon).", "r²SCAN+rVV10 single point with band energies, 2 runs (8 atoms, 50 k-points): 9 s (bands at 34 k-points) and 13 s (bands at 49 k-points) on 4 vCPUs (Intel Xeon).", "Together these used 4.1 vCPU-minutes."]}}